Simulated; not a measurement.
{"formula": "CsRbRe2O8", "space_group": "R-3m", "property": "spin–orbit splittings at the band edges", "method": {"name": "r²SCAN with spin–orbit coupling", "program": "dft", "known_error": "In our tests on 11 semiconductors with no atom heavier than tellurium, r²SCAN's split-off energies were typically 5% under the measured ones (in Carrier and Wei, arXiv:cond-mat/0403409), while its gaps are usually too narrow, and its spin splittings have had only one test against measurement (Sakano et al., arXiv:1205.3005)."}, "notes": ["The bands, and so the gap, were made self-consistent with spin–orbit coupling, with no atom moved.", "The crystal has an inversion, which with time reversal keeps every level twofold, so no band's spins are split.", "Coordinates of k are in the reciprocal axes of the conventional cell.", "The remaining notes are on the crystal's structure and ground state.", "The gap in r²SCAN is typically 20 to 30% too narrow, by our tests."], "structure": {"cell": {"a": 6.234, "c": 21.592}, "sites": [["Cs", "3a", 0, 0, 0], ["Rb", "3b", 0, 0, 0.5], ["Re", "6c", 0, 0, 0.2351], ["O", "6c", 0, 0, 0.1547], ["O", "18h", 0.1508, 0.8492, 0.2619]], "relaxed_in": "r²SCAN", "starting_structure": "a calculated one from the Alexandria database"}, "values": {"r²SCAN_gap_without_the_coupling_eV": 4.89, "r²SCAN_gap_with_the_coupling_eV": 4.87, "valence_top_at": "near k = (0.48, 0.01, 0.5)", "conduction_bottom_at": "zone-boundary point k = (0, 0.5, 1)", "valence_spin_splitting_meV": 0, "valence_spin_splitting_coefficient_α_eV_Å": 0, "conduction_spin_splitting_meV": 0, "conduction_spin_splitting_coefficient_α_eV_Å": 0}, "ground_state": {"method": "r²SCAN", "program": "dft", "energy_above_hull_meV_per_atom": 26, "magnetic_order": "none"}, "notes_on_the_results": {"notes": ["Without the coupling, neither edge is a threefold level that lies clear of the other bands, so no split-off energy is given.", "The remaining notes are on the crystal's structure and ground state.", "The crystal's relaxation began in space group C2/m with 12 atoms in the primitive cell, and ended within 0.03 Å of the higher symmetry of space group R-3m."]}, "run_times": {"this_property": ["r²SCAN+SOC single point with band energies (12 atoms, 45 k-points, with a search for the band edges over many further k-points): 22 s on 16 vCPUs (Intel Xeon)."]}}